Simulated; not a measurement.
{"formula": "VPt", "space_group": "Pmma", "property": "electron–phonon coupling and superconductivity", "method": {"name": "An attempt at harmonic phonons and their coupling to the electrons by linear response in r²SCAN, without spin–orbit coupling, and then at the isotropic Eliashberg equations, with an assumed μ* of 0.13, the conventional value (arXiv:cond-mat/9604124), which we take at the phonons' root mean square energy", "program": "dft", "known_error": "In our tests, several metals that have been made had an imaginary phonon in PBEsol, and of the 48 that didn't, three had one in r²SCAN."}, "notes": ["Spin–orbit coupling is left out, which may matter with Pt.", "In our test, V and two compounds of Ni got three to five times their measured transitions, and other crystals that are rich in V, Cr or Ni may too.", "The remaining notes are on the crystal's structure and ground state.", "r²SCAN can give a metal moments that are too large, or that the real one lacks, and can choose the wrong order."], "structure": {"cell": {"a": 4.456, "b": 2.699, "c": 4.769}, "sites": [["V", "2e", 0.25, 0, 0.1725], ["Pt", "2f", 0.25, 0.5, 0.6766]], "relaxed_in": "r²SCAN", "starting_structure": "a calculated one from the Materials Project"}, "values": {"electron_phonon_coupling_lambda": null, "superconducting_temperature_K": null}, "ground_state": {"method": "r²SCAN", "program": "dft", "energy_above_hull_meV_per_atom": 0, "magnetic_order": "antiferromagnetic"}, "notes_on_the_results": {"notes": ["No value is given. The ground state has moments, which a run in PBEsol didn't keep, and this calculation is of the crystal without them.", "Its phonons are real at the calculated wavevectors but come out imaginary between them, as they do in a crystal that is nearly unstable, or on a mesh that is too coarse. There were 4 runs, in which the phonons' mesh, the k-points and the Fermi surface's mesh stood for supercells of the following widths. At 13, 39 and 105 Å, some phonons came out imaginary between the calculated wavevectors, and λ was 0.70. At 15, 31 and 92 Å, the same happened. At 19, 39 and 104 Å, some phonons came out imaginary between the calculated wavevectors, and λ was 0.71. At 21, 43 and 129 Å, the same happened. No larger mesh was tried, by our limits on a calculation's memory and time. The run's numbers follow all the same. They may be far off.", "The DFT code relaxed the crystal again in r²SCAN, where its volume is 2.3% smaller. Linear response gave its harmonic phonons and their coupling to the electrons, on a mesh that stands for a supercell 21 Å wide. The electrons' smearing of 0.4 eV, with which the phonons were calculated, can hide a weak charge-density wave. For the sums over the Fermi surface, the phonons and their coupling were interpolated onto a much denser mesh.", "Coupling: λ = 0.71, with 0.91 states per eV per atom at r²SCAN's Fermi level. The phonons that couple have a logarithmic mean of 17.3 meV and a root mean square of 21.6 meV, so λ⟨ω²⟩ = 332 meV². That product goes inversely as the mass of the atoms that move, so it weighs light atoms most, and compares the strength of scattering only between crystals of like masses. The highest phonon is 35.2 meV.", "Phonons under 21.2 meV give half of λ. By wavevector, the 37% of the zone that couples most strongly gives half. The three lowest of the 12 branches give 29%. By the atoms that move, V gives 0.40 and Pt gives 0.31.", "Transition: the isotropic Eliashberg equations give 5.3 K with an assumed repulsion of μ* = 0.13 at the phonons' root mean square energy, 7.3 K with 0.10 and 3.7 K with 0.16. McMillan's formula gives 5.7 K, and Allen and Dynes's 5.9 K.", "The anisotropic equations, which let the gap vary over the Fermi surface as it can in a clean crystal, and follow the density of states away from the Fermi level, give 6.6 K. At a quarter of that temperature, the middle 90% of the states at the Fermi level have gaps of 0.52 to 1.32 meV, a spread of 87% of their mean.", "The coupling makes the electrons 1 + λ = 1.71 times as heavy, and with that their heat capacity over the temperature is γ = 7.37 mJ/(mol K²) per formula unit. The bands alone give a plasma energy of E = 5.2 eV and a Fermi speed of v = 0.40 × 10⁶ m/s, in the mean over directions. Without defects, the London penetration depth is then ħc√(1 + λ)/E = 50 nm. Mitrović's fit gives a superconducting gap of Δ = 0.834 meV for the isotropic transition, and so a coherence length of ħv/(πΔ(1 + λ)) = 58.1 nm.", "With an eighth of the points on the mesh for the Fermi surface, λ comes out within 1%, and the transition within 0.1 K. The full mesh's density of states is within 3% of the converged one. These numbers are from the run at 21, 43 and 129 Å. At q = (0.5, 0, 0), q = (0.5, 0, 0.5) and q = (0.5, 0.5, 0) in the reciprocal axes of the cell that is given, where a distortion would double the primitive cell, the phonons are merely interpolated, so an instability there could be missed. The usual correction of the interpolated phonons, from a finer mesh of k-points, couldn't be had, so they are interpolated plainly, which can put λ a fifth or more off."]}, "run_times": {"this_property": ["r²SCAN single point (4 atoms, 160 k-points): 6 s on 4 vCPUs (Intel Xeon).", "r²SCAN relaxation (4 atoms, 648 k-points, 7 steps): 24 s on 4 vCPUs (Intel Xeon).", "r²SCAN relaxation (4 atoms, 3,740 k-points, 4 steps): 8 s on 16 vCPUs (AMD EPYC).", "r²SCAN DFPT electron–phonon coupling with its ground state, Boltzmann resistivity and Eliashberg equations, 4 runs (4 atoms): from 6.8 min (432 k-points, 54-point q-mesh, 11,664-point fine k- and q-mesh) to 22 min (1,280 k-points, 160-point q-mesh, 34,560-point fine k- and q-mesh) on 60 vCPUs (Intel Xeon), summing to 49 min.", "Together these used 49 vCPU-hours."]}}